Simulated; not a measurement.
{"formula": "Cu3Cr4Se8", "space_group": "Imm2", "property": "band gap", "method": {"name": "HSE06, without phonons or spin–orbit coupling", "program": "dft", "known_error": "In our tests HSE06 left no gap in two magnets that are measured to have one of about 1 eV or more."}, "notes": ["The calculation keeps the crystal's symmetry, so it could miss a gap that needs orbitals or charges to order, or atoms to pair.", "The remaining notes are on the crystal's structure and ground state.", "Without a U, r²SCAN can turn an insulating sulfide or selenide with moments into a metal, as r²SCAN did GaV₄S₈ in our tests, though most such metals had no gap in HSE06 either.", "r²SCAN can give a metal moments that are too large, or that the real one lacks, and can choose the wrong order."], "values": {"band_gap_eV": 0.0}, "structure": {"cell": {"a": 7.456, "b": 7.477, "c": 10.516}, "sites": [["Cu", "2a", 0, 0, 0], ["Cu", "2a", 0, 0, 0.2324], ["Cu", "2b", 0, 0.5, 0.4662], ["Cr", "4c", 0.2418, 0, 0.5908], ["Cr", "4d", 0, 0.2585, 0.8355], ["Se", "4c", 0.2352, 0, 0.8357], ["Se", "4c", 0.2678, 0, 0.3518], ["Se", "4d", 0, 0.236, 0.5975], ["Se", "4d", 0, 0.2775, 0.0984]], "relaxed_in": "r²SCAN", "starting_structure": "a calculated one from the Materials Project"}, "ground_state": {"method": "r²SCAN", "program": "dft", "energy_above_hull_meV_per_atom": 19, "band_gap_eV": 0.0, "magnetic_order": "ferromagnetic"}, "notes_on_the_results": {"notes": ["It isn't counted as a half-metal in HSE06: the minority spin has a gap of 1.62 eV, but the Fermi level lies at or beyond its lower edge."]}, "run_times": {"this_property": ["HSE06 single point with band energies (15 atoms, 4×4×4 k-mesh, bands at 5 k-points, spin-polarised): 2.8 min on 16 vCPUs (AMD EPYC).", "HSE06 single point with band energies (15 atoms, 4×4×4 k-mesh, bands at 5 k-points, spin-polarised): 3.4 min on 32 vCPUs (AMD EPYC).", "PBEsol+U single point, 6 runs (15 atoms, 2×2×2 k-mesh, spin-polarised): 15 to 23 s each on 4 vCPUs (Intel Xeon), summing to 2.0 min.", "PBEsol+U search for the lowest filling of the orbitals (15 atoms, 2×2×2 k-mesh, spin-polarised, light settings): 19 s on 4 vCPUs (Intel Xeon).", "Together these used 2.7 vCPU-hours."]}}